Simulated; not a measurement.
{"formula": "CaZn2Si2", "space_group": "I4/mmm", "property": "relaxed structure and formation energy", "method": {"name": "r²SCAN", "program": "dft", "known_error": "On alloys and other crystals with few anions or none in our tests, it missed measured formation enthalpies by 0.05 eV per atom and volumes by 1.5% on average."}, "notes": ["A learned potential took the relaxation's first steps, and DFT finished it. No distortion of lower symmetry was looked for, except any that an order of spins or orbitals brings, so the crystal may be unstable against one.", "The hull is built from a list of measured and predicted phases of these elements, in the same method. Most of those were relaxed by a learned potential and then loosely by DFT, which in a few left the potential's cell as it was.", "The states at the Fermi level are averaged over about 0.1 eV.", "The formation energy is relative to fcc Ca, hcp Zn and diamond Si.", "Our list of phases has no other structure of this formula, so none was compared."], "values": {"formation_energy_eV_per_atom": -0.337, "energy_above_hull_meV_per_atom": 10, "cohesive_energy_eV_per_atom": 3.21, "band_gap_eV": 0.0, "states_at_fermi_level_per_eV_per_atom": 0.15, "unenhanced_sommerfeld_coefficient_mJ_per_K2_per_mol_of_atoms": 0.35, "density_g_per_cm3": 4.22, "volume_Å3_per_atom": 17.88, "magnetic_order": "none", "dimensions_of_bonding": 3, "is_polar": false, "nearest_neighbours_Å": {"Si–Si": 2.34, "Zn–Si": 2.5, "Ca–Si": 3.2}, "neighbours": {"Ca": "8 Si at 3.20 Å and 8 Zn at 3.29 Å", "Zn": "4 Si at 2.50 Å, 4 Zn at 2.98 Å and 4 Ca at 3.29 Å", "Si": "1 Si at 2.34 Å, 4 Zn at 2.50 Å and 4 Ca at 3.20 Å"}, "lowest_mixture_of_other_formulas": [{"formula": "Ca2Zn5Si3", "space_group": "P4mm", "share_of_atoms": 0.727, "formation_energy_eV_per_atom": -0.361, "structure_is_by_analogy": true}, {"formula": "Ca3Zn2Si4", "space_group": "P-62m", "share_of_atoms": 0.164, "formation_energy_eV_per_atom": -0.519, "structure_is_from": "our own calculations"}, {"formula": "Si", "share_of_atoms": 0.109}], "energy_above_that_mixture_meV_per_atom": 10}, "structure": {"cell": {"a": 4.208, "c": 10.102}, "sites": [["Ca", "2a", 0, 0, 0], ["Zn", "4d", 0, 0.5, 0.25], ["Si", "4e", 0, 0, 0.3842]], "relaxed_in": "r²SCAN", "before_relaxation": {"source": "a calculated one from the Materials Project", "space_group": "I4/mmm", "cell": {"a": 4.212, "c": 10.1}, "sites": [["Ca", "2a", 0, 0, 0], ["Zn", "4d", 0, 0.5, 0.25], ["Si", "4e", 0, 0, 0.3842]]}}, "notes_on_the_results": {"notes": ["The relaxed crystal is itself among the listed phases, one from the Materials Project, and the Materials Project or the COD lists a sample in its space group.", "No lower state came from starting with parallel spins.", "Its electrons could fill whole bands, but these overlap the next by at least 1.27 eV."]}, "run_times": {"relaxation_and_ground_state": ["r²SCAN single point, 5 runs (5 atoms): from 2 s (400 k-points, light settings) to 20 s (400 k-points, spin-polarised, light settings) on 4 vCPUs (AMD EPYC), summing to 35 s.", "r²SCAN relaxation (5 atoms, 512 k-points, 4 steps): 9 s on 4 vCPUs (AMD EPYC).", "r²SCAN single point with band energies (5 atoms, 512 k-points, bands at 210 k-points): 5 s on 4 vCPUs (AMD EPYC).", "Together these used 3.3 vCPU-minutes."]}}